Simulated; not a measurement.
{"formula": "Pd2InS3", "space_group": "P-3m1", "property": "optical response and colour of a metal", "method": {"name": "r²SCAN", "program": "dft", "known_error": "In our tests on 21 metals, its reflectance near 633 nm missed the measured one by 4 percentage points in the median, but by 19 to 28 in copper, TiN and AuAl₂, and in an earlier test by 38 in VN."}, "notes": ["The spectrum is that of independent particles, without local fields or spin–orbit coupling. The free electrons' damping isn't calculated, but taken as 0.1 eV. The transitions between bands are smeared by 0.1 eV, and their lifetimes, which would smooth peaks and dips, are left out.", "A reflectance is a flat surface's at normal incidence, and the colour is that of its mirror reflection in daylight. They and ε are means over polarisations. The film is free-standing and has that mean ε, and the sunlight is AM1.5G. The sphere is far smaller than the wavelength, and a value for a range is a mean over photon energy.", "The lowest plasmon is taken as the first energy at which ε₁ rises through zero with an ε₂ under 2, or under 5 if that zero is sharp. The strongest peak of energy loss can lie far higher. Over 8 eV ε₁ often grazes zero, so the plasmon can be many eV wide, and another zero could have counted. Its energy hasn't been tested against measurement."], "structure": {"cell": {"a": 7.191, "c": 5.098}, "sites": [["Pd", "1a", 0, 0, 0], ["Pd", "3e", 0.5, 0, 0], ["In", "2d", "1/3", "2/3", 0.3901], ["S", "6i", 0.1739, 0.8261, 0.7617]], "relaxed_in": "r²SCAN", "starting_structure": "a calculated one from the Open Quantum Materials Database"}, "values": {"unscreened_plasma_energy_of_free_electrons_eV": 2.72, "least_unscreened_plasma_energy_over_polarisations_eV": 2.02, "polarisation_of_plasmon_and_onset": "across c", "lowest_plasmon_eV": 17.71, "interband_onset_eV": null, "reflectance_percent": {"450 nm": 50, "550 nm": 44, "633 nm": 41, "650 nm": 41}, "permittivity_at_633_nm": {"ε1": 5.9, "ε2": 12}, "interband_ε2": {"0.5 eV": 71, "0.75 eV": 28, "1 eV": 23, "1.25 eV": 16, "1.5 eV": 10, "2 eV": 12, "3 eV": 13, "5 eV": 6.6}, "colour_CIELAB": {"L*": 72, "a*": 1, "b*": -6, "C*": 6}, "sunlight_absorbed_by_an_opaque_piece_percent": 50, "daylight_through_a_10_nm_film_percent": 31, "width_of_hyperbolic_range_eV": 0.0, "absorption_of_a_small_sphere_in_water_um2_per_um3": {"400 to 700 nm": 14, "700 to 1350 nm": 8.7}, "mean_interband_ε2_from_800_to_2500_nm": 26}, "ground_state": {"method": "r²SCAN", "program": "dft", "energy_above_hull_meV_per_atom": 125, "magnetic_order": "none"}, "notes_on_the_results": {"notes": ["The free electrons' plasma energy is 2.72 eV (3.0 across c and 2.0 along c). The plasmon is given for light polarised across c, where the crystal conducts best. That polarisation's ε₁ first rises through zero at 1.53 eV, but with an ε₂ of 10 that is too damped to count as a plasmon. The lowest zero that is sharp, or has little loss, is the plasmon at 17.71 eV. By axis, the lowest plasmons are: none under 8 eV (a zero at 1.53 eV is too damped) across c and 7.74 eV (a zero at 0.33 eV is too damped) along c.", "Up to 8 eV, the mean ε₂ of the transitions between bands has a local peak of 18 at 2.7 eV. For light polarised across c, the ε₂ of the transitions between bands is already over 1 at 0.3 eV, the lowest energy that is looked at, so no onset is given. A clear window, in which it stays under 1 just above the plasmon, is looked for only where the plasmon lies under 5 eV.", "At 633 nm, depending on the polarisation, it reflects 38% across c and 45% along c, a contrast of 7 points.", "Between 0.5 and 5 eV, a small sphere of it in water absorbs with its most prominent peak at 3.85 eV, where its cross-section for each volume is 63 μm² per μm³ and ε is −2.2 + 5.5i for the polarisation that absorbs most. The sphere's plasmon needs ε₁ near −3.5 and a small ε₂.", "From 6.43 eV to 7.73 eV, ε₁ is negative for one polarisation and positive for another, and that is the widest of several such stretches. But to count as hyperbolic it has to be larger in size than ε₂ in both, and no such range is 0.05 eV wide. Within that stretch it comes nearest at 7.59 eV, where ε is 0.73 + 2.9i across c and −0.67 + 2.6i along c."]}, "run_times": {"this_property": ["r²SCAN single point with independent-particle optics (12 atoms, 252 k-points, 63-point k-mesh for the optics, 155 bands, k·p interpolation between the k-points): 93 s on 4 vCPUs (AMD EPYC)."]}}